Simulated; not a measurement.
{"formula": "KFeTeO6", "space_group": "P312", "property": "magnetic ground state among collinear orders", "method": {"name": "r²SCAN+U (U = 2.5 eV on Fe)", "program": "dft", "known_error": "On oxides and halides with a U in our tests, it told rightly whether a magnet has a net moment or is an antiferromagnet in 158 of 184, missed measured ordered moments by 0.3 μB on average, and gave an order to 10 of 11 that really have none. Its competing phases and elements may have used any of our builds. Put on one zero, their energies agreed within 0.13 meV per atom in nine of ten, but about one magnetic run in fifty ended in another state."}, "notes": ["The moments are spins alone, and a site's is that within a sphere whose radius is about 0.4 of its atom's shortest bond.", "The values with spin–orbit coupling rest on a further run, with no atom moved and the spins started along c. All the others leave it out.", "In our tests on oxides, the gap in r²SCAN with a U missed measured ones by 0.5 eV on average, and was about as often too wide as too narrow."], "caution": "Some of these results are doubtful; see the notes after them.", "values": {"magnetic_order": "ferromagnetic", "kind_of_order_is_decided_in_this_method": false, "net_moment_μB_per_formula_unit": 3.0, "magnetisation_T": 0.26, "site_moments_μB": {"Fe": 2.76}, "with_spin_orbit": {"sizes_of_spin_moments_μB": {"Fe": 2.76}, "net_spin_moment_μB_per_formula_unit": 3.0}, "without_it_on_the_same_k_points": {"sizes_of_spin_moments_μB": {"Fe": 2.76}, "net_spin_moment_μB_per_formula_unit": 3.0}, "list_of_orders": [{"order": "spins opposed in none of the Fe–Fe pairs at 5.05 Å and all at 6.01 Å", "energy_meV_per_magnetic_atom": -0.1}, {"order": "spins opposed in none of the Fe–Fe pairs at 5.05 Å and half at 6.01 Å", "energy_meV_per_magnetic_atom": 0.0}, {"order": "parallel spins", "energy_meV_per_magnetic_atom": 0}, {"order": "spins opposed in 2/3 of the Fe–Fe pairs at 5.05 Å and all at 6.01 Å", "energy_meV_per_magnetic_atom": 1.4}]}, "structure": {"cell": {"a": 5.046, "c": 6.013}, "sites": [["K", "1a", 0, 0, 0], ["Fe", "1d", "1/3", "2/3", 0.5], ["Te", "1f", "2/3", "1/3", 0.5], ["O", "6l", 0.009, 0.3871, 0.3227]], "relaxed_in": "r²SCAN+U (U = 2.5 eV on Fe)", "starting_structure": "a calculated one from the Alexandria database"}, "ground_state": {"method": "r²SCAN+U", "program": "dft", "energy_above_hull_meV_per_atom": 80}, "notes_on_the_results": {"notes": ["By their coarse meshes of k-points, the list's energies can be several meV off.", "The magnetic order is undecided, since the lowest states are too close to rank with confidence. One of them has opposed spins and no net moment, and the values are for another.", "No state is clearly lower than this one, of those found from 11 collinear starts. The list's distances and energies, per Fe, are from rougher runs with fewer k-points, on the structure relaxed from parallel spins. With the full k-points, and relaxed only where that promised a gain, the best other state lies 0.1 meV per Fe lower. That is so slight that parallel spins are shown by convention. In the rougher runs, an opposed order at +1.4 meV per Fe has a gap in r²SCAN+U that is 0.08 eV wider than parallel spins'. The list leaves out further states, from +1.4 up."]}}